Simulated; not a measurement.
{"formula": "BaVAs2O8", "space_group": "P2_1/c", "property": "surface energy and band edges", "of": {"face": "(1 0 0)", "termination": "O, with O at 1.08 Å, O at 1.33 Å and BaAs at 1.49 Å beneath it as cut"}, "method": {"name": "r²SCAN+U (U = 1 eV on V) on a slab, with HSE06 for the band edges that are marked so", "program": "dft", "known_error": "Magnets with a gap are untested, and on ten faces of other crystals ionisation energies were on average 0.8 eV too low in r²SCAN and 0.4 eV off in HSE06, and up to 1.7 and 1.1 too low. No slab in those tests had a U."}, "notes": ["The slab was started in the crystal's magnetic order, and no other was tried at the face.", "The band edges are the crystal's own, and leave out the face's states in the gap.", "The moments are sizes, for each element's outermost atoms, however deep those lie. Each is within a sphere whose radius is about 0.4 of its atom's shortest bond, so a change in that bond at the face changes the value by that alone.", "The cut isn't flat, but goes round some atoms.", "The cut breaks 20.1 Ba–O (2.70 to 3.22 Å) bonds per nm², for the two new faces together.", "In the slab's middle, the orbitals that have a U started from the crystal's own filling. Near its faces they went on from a thinner slab's, which had started from that too. The free atoms were slightly shaken. The outer ions' other fillings weren't searched, and one may lie lower.", "The slab is bare and stoichiometric. A learned potential (PET-OMat) chose its cut and starting positions, from which r²SCAN+U relaxed it, with its middle held. A reconstruction may have been missed.", "The remaining notes are on the crystal's structure and ground state.", "A real form can lie above another if it is made at high pressure or temperature. DFT can also misrank two forms, as r²SCAN puts rutile above anatase, and hcp Co above bcc.", "r²SCAN+U can choose the wrong magnetic order, or give one to a crystal that really has none.", "A U can give moments to a compound with one d electron that really has none, as it does the metal SrVO₃, and VO₂, whose ions really pair."], "caution": "Some of these results are doubtful; see the notes after them.", "values": {"surface_energy_J_per_m2": 0.58, "ionisation_energy_eV": 7.04, "electron_affinity_eV": 4.53, "ionisation_energy_hse06_eV": 8.15, "electron_affinity_hse06_eV": 4.0, "gap_at_face_eV": 2.03, "filled_surface_states_above_valence_top_eV": 0.49, "tensile_surface_stress_averaged_over_directions_N_per_m": -0.4, "outer_atoms_move_out_from_slab_middle_A": {"O": 0.06}, "moment_within_spheres_of_topmost_atoms_μB": {"V": 0.7}, "their_moment_within_spheres_in_the_crystal_μB": {"V": 0.7}}, "structure": {"cell": {"a": 7.58, "b": 14.676, "c": 6.781, "beta": 115.24}, "sites": [["Ba", "4e", 0.1794, 0.1222, 0.2132], ["V", "4e", 0.4807, 0.6498, 0.7006], ["As", "4e", 0.1678, 0.6814, 0.8984], ["As", "4e", 0.279, 0.5368, 0.2777], ["O", "4e", 0.0436, 0.1962, 0.8105], ["O", "4e", 0.1138, 0.6093, 0.076], ["O", "4e", 0.1511, 0.5124, 0.4169], ["O", "4e", 0.242, 0.7176, 0.5232], ["O", "4e", 0.3562, 0.6213, 0.8892], ["O", "4e", 0.3445, 0.0442, 0.6467], ["O", "4e", 0.3666, 0.2295, 0.6816], ["O", "4e", 0.4808, 0.5987, 0.43]], "relaxed_in": "r²SCAN+U (U = 1 eV on V)", "starting_structure": "a measured one from the Crystallography Open Database", "slab": {"atoms": 144, "thickness_A": 20.6, "surface_cell": {"a": 6.78, "b": 14.68, "gamma": 90.0}}}, "ground_state": {"method": "r²SCAN+U", "program": "dft", "energy_above_hull_meV_per_atom": 9, "magnetic_order": "antiferromagnetic", "kind_of_order_is_decided_in_this_method": false}, "notes_on_the_results": {"notes": ["In HSE06 the crystal and the slab may have their open shells in different states, so its band edges are less sure.", "The remaining notes are on the crystal's structure and ground state.", "The crystal lies 9 meV per atom above another structure of this formula, one from Alexandria in space group C2/m.", "The magnetic order is undecided, since the lowest states are too close to rank with confidence.", "The gap depends on the order: in r²SCAN+U and on the same k-points, another state, with a net moment of 0.5 μB per formula unit, has a gap that is 0.13 eV narrower."]}, "run_times": {"this_property": ["The learned potential PET-OMat, first guess at the structure, which DFT may not use (48 atoms): 16 s on 4 vCPUs (AMD EPYC).", "The learned potential PET-OMat, screening and relaxations of candidate slabs, 4 runs: from 3.5 min (at most 96 atoms, 1 face) to 31 min (at most 200 atoms, 6 faces) on 16 vCPUs (AMD EPYC), summing to 58 min.", "r²SCAN+U relaxation in a fixed cell, 9 runs (spin-polarised): from 84 s (48 atoms, 18 k-points, 7 steps) to 9.5 min (144 atoms, 6 k-points, cell with vacuum, 7 steps) on 16 vCPUs (AMD EPYC), summing to 35 min.", "r²SCAN+U single point, 12 runs (spin-polarised): from 21 s (48 atoms, 4 k-points, cell with vacuum) to 4.2 min (144 atoms, 6 k-points, cell with vacuum) on 16 vCPUs (AMD EPYC), summing to 18 min.", "r²SCAN+U single point with band energies, 4 runs (spin-polarised): from 24 s (48 atoms, 12 k-points, bands at 1 k-point) to 10 min (144 atoms, 6 k-points, bands at 17 k-points, cell with vacuum) on 16 vCPUs (AMD EPYC), summing to 25 min.", "HSE06 single point with band energies (48 atoms, 12 k-points, bands at 2 k-points, spin-polarised): 1.8 min on 32 vCPUs (AMD EPYC).", "HSE06 single point, 2 runs (96 atoms, 2 k-points, spin-polarised, cell with vacuum): 44 to 51 min each on 32 vCPUs (AMD EPYC).", "HSE06 single point (48 atoms, 4 k-points, spin-polarised, cell with vacuum): 43 min on 16 vCPUs (AMD EPYC).", "Together these used 100 vCPU-hours.", "These runs were for 3 cuts of its faces together."]}}